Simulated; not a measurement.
{"formula": "NbMnGe", "space_group": "P-62m", "property": "altermagnetism and spin splitting", "method": {"name": "r²SCAN", "program": "dft", "known_error": "Its classing of a given order agreed with a second analysis for all 137 antiferromagnets in our tests, so it is as sure as the calculated order and structure."}, "notes": ["The remaining notes are on the crystal's structure and ground state.", "A non-collinear magnetic order, of which none was calculated, may be lower.", "r²SCAN can give a metal moments that are too large, or that the real one lacks, and can choose the wrong order.", "r²SCAN's large moments on Mn made several metals' volumes over 5% too large in our tests."], "caution": "The crystal's structure or ground state is in some doubt; see the notes after the results.", "values": {"is_altermagnet": false, "largest_spin_moment_within_a_sphere_μB": 3.28}, "structure": {"cell": {"a": 6.649, "c": 3.618}, "sites": [["Nb", "3f", 0.4114, 0, 0], ["Mn", "3g", 0.7486, 0, 0.5], ["Ge", "1a", 0, 0, 0], ["Ge", "2d", "1/3", "2/3", 0.5]], "relaxed_in": "r²SCAN", "starting_structure": "a measured one from the Crystallography Open Database"}, "ground_state": {"method": "r²SCAN", "program": "dft", "energy_above_hull_meV_per_atom": 0, "magnetic_order": "antiferromagnetic"}, "notes_on_the_results": {"notes": ["In the calculated order, spins are parallel out to 3.62 Å, and opposed in 2/3 of the Mn–Mn pairs at 4.39 Å and in none at 4.63 Å. The real crystal's pattern can be another.", "It isn't an altermagnet, since a translation takes one spin's atoms to the other's, which makes the two spins' bands the same at every k-point. None of the orders that were searched is one.", "The remaining notes are on the crystal's structure and ground state.", "In its magnetic order, a distortion shifts atoms by up to 0.02 Å, which is averaged out in the structure that is given."]}}